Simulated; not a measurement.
{"formula": "Na3Ca2PaS6", "space_group": "C2/m", "property": "refractive index and optical absorption", "method": {"name": "r²SCAN by independent particles, moved to HSE06's gap, without excitons, local fields, phonons or spin–orbit coupling", "program": "dft", "known_error": "In our tests on 54 crystals with direct gaps over 1.2 eV, it missed the refractive index measured below the gap by 3% on average, while Abbe numbers were about a quarter too high, and absorption near the edge was often only half the measured."}, "notes": ["If p, d or f levels of Pa form a band edge, spin–orbit coupling mixes them, which can brighten a weak or forbidden transition, though not one that parity forbids. r²SCAN misplaces the f levels of Pa, so the transitions from or to them are unreliable.", "The onsets share the error of HSE06's gap. In our three tests on gaps that end in an empty f level, HSE06 without spin–orbit coupling lay 0 to 1.1 eV above the measured optical gap.", "Coordinates of k are in the reciprocal axes of the conventional cell.", "The remaining notes are on the crystal's structure and ground state.", "Few compounds of Pa have been made, so a missing competing phase is likelier than usual.", "The gap in r²SCAN is typically 20 to 30% too narrow, by our tests.", "With spin–orbit coupling a gap in r²SCAN is usually too narrow, so it needn't be nearer the real one than the gap without."], "caution": "Some of these results are doubtful; see the notes after them.", "structure": {"cell": {"a": 6.976, "b": 12.081, "c": 6.987, "beta": 109.54}, "sites": [["Na", "2a", 0, 0, 0], ["Na", "4g", 0, 0.3309, 0], ["Ca", "4h", 0, 0.1666, 0.5], ["Pa", "2d", 0, 0.5, 0.5], ["S", "4i", 0.2618, 0, 0.7271], ["S", "8j", 0.2343, 0.3424, 0.7304]], "relaxed_in": "r²SCAN", "starting_structure": "a calculated one from the Alexandria database"}, "values": {"refractive_index_at_long_wavelengths": 2.13, "electronic_permittivity": 4.56, "refractive_index_at_589_nm": 2.23, "refractive_index_at_589_nm_by_polarisation": {"perpendicular to the ab plane": 2.18, "along b": 2.25, "along a": 2.26}, "birefringence_at_long_wavelengths": 0.067, "birefringence_at_589_nm": 0.08, "abbe_number": 16, "onset_of_direct_absorption_at_1_per_μm_eV": 3.53, "onset_above_band_gap_eV": 0.07, "onset_of_direct_absorption_at_10_per_μm_eV": 3.83, "direct_absorption_at_589_nm_per_μm": 0, "efficiency_of_an_ideal_solar_cell_0.5_μm_thick_by_direct_absorption_percent": 0.9}, "ground_state": {"method": "r²SCAN", "program": "dft", "energy_above_hull_meV_per_atom": 0, "magnetic_order": "none"}, "notes_on_the_results": {"notes": ["Every transition is moved up by 1.08 eV, which makes the least direct gap 3.50 eV, as in HSE06. The band gap in HSE06 is 3.46 eV, and without phonons nothing is absorbed between the two.", "The transition across r²SCAN's least direct gap, at a point near k = (0.4, 0.46, −0.31), is weak: its Kane energy 2|p|²/m is 0.03 eV, as a mean over polarisations. The first transition at that point whose mean Kane energy is 1 eV or more lies 2.26 eV higher.", "The polarisations' onsets lie close together: their spread, from where one reaches 1 per μm to where all do, is 0.04 eV.", "Up to 10 eV, the mean ε₂, smoothed by 0.1 eV, has peaks of 4.7 at 4.3 eV, 7.1 at 6.1 eV and 6.9 at 8.6 eV.", "Spin–orbit coupling, which is left out, narrows the least direct gap by 0.10 eV, and may move the onsets by as much."]}, "run_times": {"this_property": ["HSE06 single point with band energies (12 atoms, 36 k-points, bands at 5 k-points): 1.8 min on 16 vCPUs (Intel Xeon).", "r²SCAN single point with independent-particle optics (12 atoms, 63 k-points, 122 bands, k·p interpolation between the k-points): 46 s on 4 vCPUs (AMD EPYC).", "r²SCAN single point with independent-particle optics (12 atoms, 63 k-points, 1 k-point for the optics, 43 empty bands): 14 s on 4 vCPUs (AMD EPYC).", "Together these used 33 vCPU-minutes."]}}